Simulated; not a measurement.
{"formula": "Lu3Al5O12", "space_group": "Ia-3d", "property": "point defect", "of": {"defect": "F on O's site"}, "method": {"name": "HSE06 supercell at one k-point, with the atoms held where r²SCAN left them after a search in PBEsol, and corrected for its size", "program": "VASP 6.6.1, with our DFT code for the band gap and the permittivities, and pydefect 0.10.1 for the correction", "known_error": "Twenty donors' levels were 0.13 eV from measured ones on average, but the eight deeper than 0.1 eV were 0.3 off and the worst 1.2."}, "notes": ["Charges from +1 to −1 were calculated, in a supercell of 80 atoms whose images lie 10.3 Å apart. There, at one mean-value k-point, away from Γ, VASP relaxed eleven defect structures with PBEsol, and then, with r²SCAN, the best at each charge that the defect held. A relaxation stops, often at its first step in the second functional, once it is predicted to gain under 4 meV more in the first or 8 meV in the second, and that gain is counted. One that runs out of steps may have up to 50 meV left. The size correction (after Kumagai and Oba) uses a static permittivity of 11.7.", "Only the nearest neighbours are listed, so longer bonds may be left out.", "The remaining notes are on the crystal's structure and ground state.", "The gap in r²SCAN is typically 20 to 30% too narrow, by our tests."], "caution": "Some of these results are doubtful; see the notes after them.", "values": {"host_band_gap_eV": 6.64, "stable_charges": null, "transition_levels": [{"charges": "+1/0", "above_valence_band_eV": null, "below_conduction_band_eV": null}, {"charges": "0/-1", "above_valence_band_eV": null, "below_conduction_band_eV": null}]}, "structure": {"cell": {"a": 11.898}, "sites": [["Lu", "24c", 0.125, 0, 0.25], ["Al", "16a", 0, 0, 0], ["Al", "24d", 0.375, 0, 0.25], ["O", "96h", 0.0298, 0.0522, 0.6495]], "relaxed_in": "r²SCAN", "starting_structure": "a calculated one from the Materials Project"}, "ground_state": {"method": "r²SCAN", "program": "our DFT code", "energy_above_hull_meV_per_atom": 0, "magnetic_order": "none"}, "notes_on_the_results": {"notes": ["VASP then ran HSE06 on three of the defect's structures and on the perfect cell, with the atoms held. Those are the states that were stable in r²SCAN or might become so, and the hybrid hasn't tested any other charge. The valence-band top is the perfect cell's highest level, moved by r²SCAN's step from its k-point to the true top, and the gap of 6.6 eV is HSE06's by our DFT code.", "As the Fermi level rises through the gap, the defect's charge seems to go from +1 to 0, then −1. (+1/0) isn't settled: at a charge of 0, the study in r²SCAN, with self-interaction taken out, traps its electron, and the hybrid binds it less than that study does, and by under 0.6 eV if at all, on a structure from that study. Whatever that state's energy, the charges +1 and −1 cross 6.39 eV above the valence-band top and 0.24 eV below the conduction-band bottom, so the donor level is at least that deep. (0/−1) isn't settled: at a charge of 0, the study in r²SCAN, with self-interaction taken out, traps its electron, and the hybrid binds it less than that study does, and by under 0.6 eV if at all, on a structure from that study. The charge of −1 may not be stable at all, since the state at a charge of 0 may lie lower.", "Counting from the valence-band top, the study from r²SCAN's energies, in the same gap, has (+1/0) at 5.98 eV. That study's energy at a charge of 0 isn't plain r²SCAN's, whose self-interaction tends to spread a carrier. The trapped electron's energy is taken from its orbital, as calculated in the same structure without that carrier. Not all of that study's levels are settled.", "At a charge of +1, it has 2 Al at 1.79 to 2.08 Å and 2 Lu at 2.42 to 2.66 Å, where O had 2 Al at 1.76 to 1.92 Å and 2 Lu at 2.28 to 2.40 Å. At a charge of −1, it has 2 Al at 1.97 to 2.50 Å and 2 Lu at 2.28 to 2.56 Å, where O had 2 Al at 1.76 to 1.92 Å and 2 Lu at 2.28 to 2.40 Å, and one Al atom has moved 0.8 Å away from the defect's site.", "With self-interaction taken out, the study in r²SCAN traps an electron 0.66 eV from the conduction-band bottom, at a charge of 0. Methods can differ by half an eV or more on such a carrier, even on one structure.", "These further numbers aren't settled. A state at a charge of 0 isn't counted, since a carrier is bound less than in r²SCAN with its self-interaction taken out. If it is counted, then by HSE06's own states, at +1, 0 and −1, (+1/0) lies 0.27 eV below the conduction-band bottom, and (0/−1) lies 0.22 eV below the conduction-band bottom.", "No starting structure put a second electron into the first one's distortion, so a state with two may lie lower than any here, which would deepen its level or add one.", "HSE06 often makes so wide a gap too narrow, by a few tenths of an eV or, in the widest, by over 2 eV, so levels may lie further from one edge or both than is given, and one just inside the true gap may be missed."]}, "run_times": {"this_property": ["Our DFT code, r²SCAN single point (80 atoms, 3×3×3 k-mesh): 28 s on 4 vCPUs (Intel Xeon 6975P-C).", "Our DFT code, HSE06 single point (80 atoms, 2×2×2 k-mesh): 4.0 min on 16 vCPUs (Intel Xeon).", "Our DFT code, r²SCAN single point with band energies (80 atoms, 3×3×3 k-mesh, bands at 4 k-points): 29 s on 4 vCPUs (AMD EPYC).", "Our DFT code, r²SCAN DFPT Γ-point phonons, permittivity and Born charges with their ground state (80 atoms, 3×3×3 k-mesh, further k-points of its own for the field's response): 3.8 min on 16 vCPUs (AMD EPYC).", "pydefect, finite-size charge corrections, 16 runs: 2 to 4 s each on 4 vCPUs, summing to 49 s.", "Its runs, timed or not, include those on the perfect crystal, and the semilocal search for the defect's structures."]}}